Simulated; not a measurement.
{"formula": "BiMg2GaO6", "space_group": "R3", "property": "relaxed structure and formation energy", "method": {"name": "r²SCAN", "program": "dft", "known_error": "On oxides and halides in our tests, it missed measured formation enthalpies by 0.07 eV per atom and volumes by 1% on average. Its competing phases and elements may have used one too. Put on one zero, their energies agreed within 0.13 meV per atom in nine of ten, but about one magnetic run in fifty ended in another state."}, "notes": ["A learned potential took the relaxation's first steps, and DFT finished it. No distortion of lower symmetry was looked for, except any that an order of spins or orbitals brings, so the crystal may be unstable against one.", "The values with spin–orbit coupling rest on a further run, with no atom moved. All the others leave it out. In our tests on four compounds of Pb, formation energies lay 0.12 eV per atom below measured enthalpies on average without the coupling, and 0.03 below with it.", "The hull is built from a list of measured and predicted phases of these elements, in the same method. Most of those were relaxed by a learned potential and then loosely by DFT, which in a few left the potential's cell as it was.", "Without spin–orbit coupling, which lowers free atoms of Tl, Pb, Bi and Po, the cohesive energy is too high.", "A label such as Mg1 counts that element's sites, in the structure's order.", "Our list of phases has no other structure of this formula, so none was compared.", "The gap in r²SCAN is typically 20 to 30% too narrow, by our tests."], "values": {"formation_energy_eV_per_atom": -2.029, "energy_above_hull_meV_per_atom": 36, "cohesive_energy_eV_per_atom": 4.59, "band_gap_eV": 1.84, "gap_is_direct": false, "least_direct_gap_eV": 1.94, "density_g_per_cm3": 6.43, "volume_Å3_per_atom": 10.93, "magnetic_order": "none", "formation_energy_with_spin_orbit_eV_per_atom": -1.984, "band_gap_with_spin_orbit_eV": 1.85, "least_direct_gap_with_spin_orbit_eV": 1.96, "dimensions_of_bonding": 3, "is_polar": true, "nearest_neighbours_Å": {"Ga–O": 1.94, "Mg–O": 2.03, "Bi–O": 2.07}, "neighbours": {"Bi": "6 O (3 at 2.07 and 3 at 2.17 Å) [BiO₆ octahedron, angles 80 to 102°]", "Mg1": "6 O (3 at 2.03 and 3 at 2.16 Å) [MgO₆ octahedron, angles 80 to 104°]", "Mg2": "6 O (3 at 2.05 and 3 at 2.15 Å) [MgO₆ octahedron, angles 76 to 104°]", "Ga": "6 O (3 at 1.94 and 3 at 2.10 Å) [GaO₆ octahedron, angles 78 to 103°]", "O1": "1 Ga at 1.94 Å, 2 Mg at 2.05 and 2.16 Å and 1 Bi at 2.17 Å", "O2": "2 Mg at 2.03 and 2.15 Å, 1 Bi at 2.07 Å and 1 Ga at 2.10 Å"}, "shortest_distances_of_other_pairs_Å": {"Bi–Mg": 2.91, "Mg–Ga": 2.96, "Bi–Ga": 3.79, "Mg–Mg": 3.79}, "lowest_mixture_of_other_formulas": [{"formula": "Bi2Mg4O9", "space_group": "P-3c1", "share_of_atoms": 0.562, "formation_energy_eV_per_atom": -2.036, "structure_is_from": "Alexandria"}, {"formula": "MgGa2O4", "space_group": "P4_122", "share_of_atoms": 0.35, "formation_energy_eV_per_atom": -2.393, "structure_is_from": "OQMD"}, {"formula": "BiO2", "space_group": "C2/c", "share_of_atoms": 0.075, "formation_energy_eV_per_atom": -1.1, "structure_is_from": "the Materials Project"}, {"formula": "O2", "space_group": "C2/m", "share_of_atoms": 0.013, "formation_energy_eV_per_atom": -0.028, "structure_is_from": "the Materials Project"}], "energy_above_that_mixture_meV_per_atom": 36}, "structure": {"cell": {"a": 5.212, "c": 13.942}, "sites": [["Bi", "3a", 0, 0, 0], ["Mg", "3a", 0, 0, 0.2085], ["Mg", "3a", 0, 0, 0.7103], ["Ga", "3a", 0, 0, 0.4981], ["O", "9b", 0.0134, 0.6989, 0.1052], ["O", "9b", 0.0416, 0.3741, 0.2682]], "relaxed_in": "r²SCAN", "before_relaxation": {"source": "a calculated one from the Alexandria database", "space_group": "R3", "cell": {"a": 5.29, "c": 14.157}, "sites": [["Bi", "3a", 0, 0, 0], ["Mg", "3a", 0, 0, 0.2084], ["Mg", "3a", 0, 0, 0.7104], ["Ga", "3a", 0, 0, 0.4975], ["O", "9b", 0.0111, 0.6975, 0.1062], ["O", "9b", 0.0451, 0.374, 0.2687]]}}, "notes_on_the_results": {"notes": ["Through its 6 O, Bi shares a face with 1 Mg, edges with 3 Mg, and corners with 3 Mg and 6 Ga. Through its 6 O, Mg1 shares a face with 1 Bi, edges with 3 Ga, and corners with 3 Bi and 6 Mg (Mg–O–Mg 129 to 132°). Through its 6 O, Mg2 shares a face with 1 Ga, edges with 3 Bi, and corners with 6 Mg (Mg–O–Mg 129 to 132°) and 3 Ga. Through its 6 O, Ga shares a face with 1 Mg, edges with 3 Mg, and corners with 6 Bi and 3 Mg.", "The formation energy is relative to rhombohedral Bi, hcp Mg, α-Ga and O₂ molecules.", "No moments survive from a start with parallel spins.", "The band gap is indirect, from a point near k = (0.31, −0.15, 0.06) to Γ. The least direct gap lies at Γ. Here k is in the reciprocal axes of the conventional cell."]}, "run_times": {"relaxation_and_ground_state": ["The learned potential PET-MAD, first guess at the structure, which DFT may not use (10 atoms): 13 s on 4 vCPUs (Intel Xeon).", "r²SCAN single point, 3 runs (10 atoms): from 7 s (4×4×4 k-mesh) to 15 s (7×7×7 k-mesh) on 4 vCPUs (AMD EPYC), summing to 36 s.", "r²SCAN relaxation (10 atoms, 98 k-points, 5 steps): 13 s on 4 vCPUs (AMD EPYC).", "r²SCAN single point with band energies, 3 runs (10 atoms, 98 k-points): from 8 s (bands at 33 k-points) to 14 s (bands at 91 k-points) on 4 vCPUs (AMD EPYC), summing to 30 s.", "r²SCAN+SOC single point with band energies (10 atoms, 4×4×4 k-mesh, bands at 11 k-points): 17 s on 4 vCPUs (AMD EPYC).", "Together these used 7.3 vCPU-minutes."]}}